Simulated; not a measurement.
{"material": "amorphous SiO₂/largely crystalline HfO₂ with an oxide layer of 50% Ho and 50% Lu", "family": "dipole layers between amorphous silica and largely crystalline hafnia", "design": {"dopant": "Lu", "codopant": "Ho", "share": 50}, "added_cations_1e14_per_cm2": {"Ho": 3.63, "Lu": 3.63}, "method": "Learned potentials made this structure. NEP89 quenched the two films, and PET-MAD relaxed them, and then, with every mass set to 25 u, melted the middle of the stack at 5000 K, held it at 3200 K for 4.5 ps, cooled it to 1400 K in 9 ps and then to 100 K, and relaxed it. r²SCAN in our DFT code at 500 eV (PAW, Γ point, dipole correction) then relaxed it for up to 12 steps, towards 0.12 eV/Å. Atoms tagged 0 stayed where the potentials put them, and those tagged 2 moved as one body. The undoped stacks' and crystalline oxides' values were calculated beforehand in our DFT code, with the same PAW files. A threshold shift is the vacuum step of a blank, which is the same stack with a layer of HfO₂, less this stack's. The learned potential is poor for open 4f shells, so it melted Y in place of Ho, and only the DFT relaxation tells the two apart. There Ho is trivalent, with its 4f electrons held in the core, so their levels are left out of the gap.", "check_against_measurements": "This method missed its check: for six elements, differences between mean shifts were 0.32 V off, where 0.25 was allowed and predicting no change gives 0.44. That supports a large change's direction, and not its size. The other quantities are unchecked. No measured shift was compared for Ho. No measured shift was compared for Lu.", "limits": "There is no silicon channel, gate metal or fixed charge, and the layer was put at the interface by hand. The potentials have no explicit long-range electrostatics. PET-MAD's energies favour large dipoles more than r²SCAN's do, so it probably exaggerates differences between layers. The slab's free faces can set its gap. The melt's height is fixed by an assumed volume for each oxide, which the added thickness mostly repeats.", "note": "This is one small glass. Its step scatters from glass to glass by 0.6 to 1.2 V, depending on the layer, so only the mean of many is a prediction. A state's shares are as our DFT code divides it among the atoms, and another division would give other shares.", "caution": "Some of these results are doubtful; see the notes after them.", "zero_of_the_shifts": "The blank only adds HfO₂ to HfO₂, which should shift nothing, yet its vacuum step lies 0.26 ± 0.05 V from that of the stack with no layer, for an unknown cause. So the zero of these shifts is unsure by about that much, and those from the blank were mostly more negative than the measured ones. This layer's mean shift is negative from the blank and positive from the stack with no layer, so the calculation doesn't show which way it moves a threshold.", "threshold_shift_of_all_cells_V": {"mean": -0.219, "standard_error": 0.072, "cells": 128, "mean_from_the_stack_with_no_layer": 0.046}, "r2SCAN": {"vacuum_step_hafnia_less_silica_eV": -1.184, "slab_gap_eV": 3.805, "highest_filled_state_shares": {"O": 0.92, "Si": 0.0, "Hf": 0.04, "Lu": 0.03, "Ho": 0.0}, "lowest_empty_state_shares": {"O": 0.46, "Si": 0.0, "Hf": 0.54, "Lu": 0.01, "Ho": 0.0}, "threshold_shift_V": -0.491, "largest_force_left_eV_per_angstrom": 0.068, "dopants": {"Ho": {"effective_coordination_number": 5.11, "oxygen_bond_angstrom": 2.223, "share_of_its_oxygens_on_Si": 0.67, "share_of_its_oxygens_on_Hf": 0.39}, "Lu": {"effective_coordination_number": 4.87, "oxygen_bond_angstrom": 2.183, "share_of_its_oxygens_on_Si": 0.26, "share_of_its_oxygens_on_Hf": 0.79}}, "Si_O_Si_bridges": 41, "oxygens_on_one_Si": 14, "O_O_bonds": 0}, "structure_from_the_learned_potentials": {"cell_angstrom": [10.5, 10.5, 29.0], "elements": "O O O Si O O O Si Si Si O O O O Si O O O O O O O O O O Si Si O O O Si Si O Si O O Si O O O Si Si Si O Si O O Si O O O O O O O O Si O Si O O Si Si O Si O Si Si O Si O O O Hf O O Hf O O Hf O O O Hf O O Hf Hf Hf O O Hf Hf O O O Hf Hf O O O O O O O Hf O Hf Hf Hf O O O O O O O Hf O O Hf O O Hf O Hf O O O Hf Hf O Hf O O O O O O O O Hf Hf O Lu Lu O O O Ho O O Ho O Ho O O Lu O O Ho O Lu O", "tags": "10011101101011011000001010011010111000100000101001110010001011000011011122122111111212222111221121222212211112121222111122112111111121211222212111111111111111111111", "positions_angstrom": [[6.993, 7.828, 11.333], [8.244, 7.063, 5.084], [1.873, 1.411, 6.903], [1.952, 4.486, 10.727], [1.448, 4.856, 12.181], [2.09, 6.064, 10.082], [1.326, 9.439, 7.172], [7.791, 6.492, 10.741], [10.096, 2.792, 9.513], [7.905, 9.722, 8.379], [7.336, 2.805, 12.04], [9.821, 8.393, 6.362], [9.334, 6.651, 11.003], [9.608, 3.691, 14.796], [4.308, 3.884, 6.292], [0.348, 9.819, 11.298], [5.768, 3.464, 10.08], [9.495, 9.501, 8.709], [7.973, 9.884, 5.168], [5.726, 4.216, 5.569], [7.394, 2.097, 5.436], [3.8, 10.243, 7.397], [9.934, 1.298, 13.032], [7.485, 3.846, 7.485], [7.485, 6.043, 9.203], [7.238, 3.66, 5.872], [0.405, 1.994, 6.652], [1.006, 3.437, 9.936], [6.993, 5.374, 11.66], [1.698, 5.361, 7.639], [5.601, 10.381, 13.69], [2.68, 9.256, 8.02], [3.408, 3.903, 10.443], [1.998, 9.983, 11.262], [9.646, 1.582, 10.465], [7.784, 0.582, 7.498], [1.443, 4.853, 6.108], [3.001, 4.612, 5.598], [5.13, 4.208, 12.775], [8.394, 4.509, 5.094], [8.338, 4.94, 8.343], [3.43, 1.327, 7.292], [1.965, 6.646, 8.578], [0.536, 7.417, 8.635], [7.007, 9.468, 11.239], [4.382, 4.26, 7.896], [9.104, 4.066, 9.459], [0.031, 8.687, 7.765], [7.431, 8.528, 7.34], [2.443, 9.623, 9.68], [2.324, 0.858, 12.008], [5.706, 1.46, 14.095], [0.649, 3.451, 6.015], [0.347, 5.81, 5.305], [6.948, 9.806, 9.653], [4.195, 2.248, 6.205], [9.213, 5.822, 5.62], [9.158, 5.789, 7.247], [6.241, 3.856, 11.606], [9.852, 1.128, 5.772], [6.486, 9.061, 20.236], [9.24, 3.107, 16.276], [8.248, 0.815, 5.944], [3.086, 7.684, 7.959], [8.273, 8.459, 5.925], [10.147, 2.132, 8.048], [3.282, 8.535, 13.762], [4.361, 3.356, 9.272], [3.798, 1.894, 8.765], [9.727, 0.479, 11.643], [2.409, 8.109, 15.092], [5.769, 10.09, 12.059], [9.325, 0.975, 21.64], [5.401, 9.811, 22.341], [3.018, 2.567, 18.59], [4.127, 2.669, 23.539], [5.6, 6.132, 22.029], [9.4, 9.77, 19.653], [9.644, 7.827, 21.252], [0.621, 6.244, 18.158], [0.3, 4.302, 18.738], [5.186, 8.327, 16.496], [1.526, 6.558, 20.05], [3.021, 7.694, 23.285], [1.411, 0.218, 17.854], [1.233, 4.345, 21.846], [5.494, 2.599, 21.998], [7.955, 0.932, 23.177], [0.563, 6.341, 21.828], [8.727, 4.494, 17.034], [8.564, 2.322, 18.884], [8.185, 8.071, 19.66], [2.781, 4.348, 23.148], [3.582, 9.649, 23.734], [9.165, 3.903, 21.278], [7.364, 6.737, 21.011], [0.162, 2.543, 22.106], [2.449, 0.783, 19.531], [6.2, 8.08, 22.83], [7.049, 5.919, 23.526], [3.987, 4.252, 21.503], [6.515, 4.317, 21.622], [2.539, 2.869, 15.37], [8.915, 9.453, 23.139], [1.326, 8.29, 22.376], [1.804, 3.512, 17.162], [1.581, 9.556, 20.234], [4.547, 4.006, 18.929], [8.796, 4.343, 19.306], [8.176, 7.554, 22.7], [7.692, 6.572, 15.369], [9.323, 2.602, 23.658], [1.962, 7.886, 17.832], [1.65, 2.678, 23.711], [1.751, 6.103, 23.59], [1.305, 0.686, 22.17], [3.871, 9.834, 19.115], [9.728, 5.915, 15.297], [0.665, 1.695, 19.918], [4.418, 7.149, 18.844], [10.412, 9.782, 21.577], [4.054, 7.722, 21.627], [8.061, 2.011, 16.228], [5.532, 8.895, 18.385], [6.338, 10.489, 23.916], [6.698, 5.133, 16.596], [4.95, 5.567, 15.605], [1.166, 10.439, 14.941], [7.284, 7.702, 17.956], [2.853, 8.055, 19.764], [9.954, 0.84, 18.454], [9.337, 6.342, 19.121], [8.087, 4.245, 23.024], [3.017, 5.043, 17.86], [6.618, 0.87, 21.612], [10.264, 6.893, 13.802], [10.148, 7.434, 16.626], [6.848, 2.684, 23.507], [9.479, 5.978, 23.036], [4.004, 0.872, 21.663], [4.206, 5.96, 23.548], [0.902, 9.249, 16.423], [2.88, 1.068, 23.309], [6.696, 4.728, 18.682], [7.677, 8.918, 16.191], [6.66, 1.856, 18.067], [8.358, 10.14, 11.812], [4.063, 9.944, 14.029], [5.423, 2.468, 19.795], [6.031, 6.19, 13.649], [6.675, 10.365, 17.569], [5.304, 3.356, 17.111], [0.679, 6.94, 11.942], [0.919, 5.23, 16.343], [7.93, 2.167, 13.916], [6.848, 9.638, 14.394], [6.856, 4.037, 14.922], [1.438, 1.574, 13.842], [0.042, 2.382, 16.929], [2.379, 8.694, 12.31], [4.706, 3.299, 14.811], [9.544, 9.998, 16.881], [3.628, 6.963, 16.589], [4.336, 7.374, 13.45]]}, "structure_after_r2SCAN": {"cell_angstrom": [10.5, 10.5, 29.0], "elements": "O O O Si O O O Si Si Si O O O O Si O O O O O O O O O O Si Si O O O Si Si O Si O O Si O O O Si Si Si O Si O O Si O O O O O O O O Si O Si O O Si Si O Si O Si Si O Si O O O Hf O O Hf O O Hf O O O Hf O O Hf Hf Hf O O Hf Hf O O O Hf Hf O O O O O O O Hf O Hf Hf Hf O O O O O O O Hf O O Hf O O Hf O Hf O O O Hf Hf O Hf O O O O O O O O Hf Hf O Lu Lu O O O Ho O O Ho O Ho O O Lu O O Ho O Lu O", "tags": "10011101101011011000001010011010111000100000101001110010001011000011011122122111111212222111221121222212211112121222111122112111111121211222212111111111111111111111", "positions_angstrom": [[7.064, 7.691, 11.302], [8.244, 7.063, 5.084], [1.873, 1.411, 6.903], [1.977, 4.493, 10.728], [1.457, 4.904, 12.164], [2.114, 6.06, 10.068], [1.326, 9.439, 7.172], [7.869, 6.388, 10.712], [10.124, 2.767, 9.523], [7.905, 9.722, 8.379], [7.474, 2.572, 11.802], [9.821, 8.393, 6.362], [9.41, 6.58, 10.939], [9.937, 3.258, 14.489], [4.308, 3.884, 6.292], [0.471, 9.607, 11.23], [5.815, 3.399, 9.985], [9.495, 9.501, 8.709], [7.973, 9.884, 5.168], [5.726, 4.216, 5.569], [7.394, 2.097, 5.436], [3.8, 10.243, 7.397], [10.06, 0.976, 12.968], [7.485, 3.846, 7.485], [7.479, 6.029, 9.179], [7.238, 3.66, 5.872], [0.405, 1.994, 6.652], [1.02, 3.451, 9.94], [7.162, 5.192, 11.602], [1.698, 5.361, 7.639], [5.787, 9.962, 13.651], [2.68, 9.256, 8.02], [3.438, 3.915, 10.442], [2.124, 9.848, 11.237], [9.816, 1.474, 10.442], [7.784, 0.582, 7.498], [1.443, 4.853, 6.108], [3.001, 4.612, 5.598], [5.322, 3.956, 12.681], [8.394, 4.509, 5.094], [8.338, 4.94, 8.343], [3.43, 1.327, 7.292], [1.965, 6.646, 8.578], [0.536, 7.417, 8.635], [7.068, 9.317, 11.183], [4.382, 4.26, 7.896], [9.096, 4.026, 9.454], [0.031, 8.687, 7.765], [7.431, 8.528, 7.34], [2.521, 9.601, 9.653], [2.426, 0.706, 11.995], [6.012, 1.007, 14.114], [0.649, 3.451, 6.015], [0.347, 5.81, 5.305], [6.931, 9.728, 9.628], [4.195, 2.248, 6.205], [9.213, 5.822, 5.62], [9.158, 5.789, 7.247], [6.398, 3.677, 11.485], [9.852, 1.128, 5.772], [6.847, 8.402, 19.875], [9.58, 2.607, 15.949], [8.248, 0.815, 5.944], [3.086, 7.684, 7.959], [8.273, 8.459, 5.925], [10.147, 2.132, 8.048], [3.479, 8.193, 13.579], [4.371, 3.349, 9.261], [3.798, 1.894, 8.765], [9.854, 0.279, 11.533], [2.638, 7.586, 14.852], [5.833, 9.918, 11.999], [9.737, 0.304, 21.274], [5.813, 9.14, 21.974], [3.373, 1.974, 18.311], [4.54, 1.998, 23.172], [6.012, 5.461, 21.662], [9.782, 9.125, 19.284], [10.046, 7.174, 20.885], [0.938, 5.671, 17.858], [0.632, 3.688, 18.39], [5.489, 7.674, 16.14], [1.929, 5.911, 19.707], [3.433, 7.023, 22.918], [1.749, -0.371, 17.498], [1.645, 3.674, 21.479], [5.906, 1.927, 21.632], [8.367, 0.261, 22.81], [0.975, 5.67, 21.462], [9.054, 3.968, 16.745], [8.889, 1.718, 18.51], [8.548, 7.44, 19.3], [3.193, 3.676, 22.781], [3.994, 8.978, 23.367], [9.573, 3.233, 20.921], [7.762, 6.076, 20.643], [0.574, 1.872, 21.739], [2.816, 0.143, 19.148], [6.612, 7.409, 22.464], [7.461, 5.248, 23.159], [4.399, 3.581, 21.136], [6.927, 3.646, 21.255], [2.87, 2.401, 15.183], [9.327, 8.782, 22.772], [1.738, 7.618, 22.009], [2.115, 2.971, 16.983], [1.952, 8.931, 19.867], [4.893, 3.387, 18.67], [9.082, 3.737, 19.002], [8.588, 6.882, 22.333], [8.0, 6.066, 15.083], [9.736, 1.93, 23.291], [2.26, 7.315, 17.545], [2.062, 2.006, 23.344], [2.163, 5.432, 23.223], [1.717, 0.015, 21.803], [4.234, 9.21, 18.742], [10.057, 5.448, 15.004], [1.034, 1.076, 19.562], [4.762, 6.537, 18.485], [10.824, 9.111, 21.21], [4.466, 7.051, 21.26], [8.4, 1.515, 15.879], [5.883, 8.264, 18.009], [6.75, 9.818, 23.55], [7.026, 4.654, 16.353], [5.246, 5.051, 15.341], [1.413, 9.899, 14.644], [7.628, 7.06, 17.597], [3.226, 7.433, 19.442], [10.28, 0.248, 18.129], [9.678, 5.696, 18.841], [8.499, 3.574, 22.657], [3.364, 4.462, 17.586], [7.03, 0.199, 21.245], [10.413, 6.822, 13.759], [10.396, 6.867, 16.447], [7.26, 2.013, 23.14], [9.891, 5.307, 22.669], [4.416, 0.201, 21.296], [4.618, 5.289, 23.181], [1.189, 8.676, 16.107], [3.292, 0.397, 22.942], [7.042, 4.166, 18.414], [8.075, 8.315, 15.838], [6.993, 1.257, 17.614], [8.449, 9.993, 11.687], [4.253, 9.558, 14.019], [5.82, 1.822, 19.418], [6.2, 5.96, 13.541], [7.006, 9.742, 17.186], [5.639, 2.839, 16.818], [0.726, 6.97, 11.874], [1.263, 4.73, 16.038], [8.082, 1.843, 13.653], [7.002, 9.023, 14.144], [7.169, 3.562, 14.7], [1.515, 1.244, 13.874], [0.386, 1.815, 16.511], [2.544, 8.516, 12.188], [4.962, 2.893, 14.613], [9.847, 9.461, 16.542], [3.876, 6.364, 16.31], [4.507, 7.062, 13.127]]}, "notes_on_the_results": {"known_limit": "Where our DFT code holds a lanthanide's 4f shell in the core, it uses pslibrary's PAW files with an added f projector. That projector was set by agreement with VASP, so a repeat in VASP isn't wholly independent. "}, "run_times": ["melt and quench of 2 cells with the learned potential PET-MAD, 64 runs (164 atoms): 3,390 to 8,119 s each on 4 vCPUs (AMD EPYC).", "r²SCAN relaxation in our DFT code, 128 runs (164 atoms): 139 to 1,400 s each on 16 vCPUs (AMD EPYC, Intel Xeon).", "HSE06 single point in our DFT code, 4 runs (164 atoms): 642 to 1,086 s each on 16 vCPUs (AMD EPYC, Intel Xeon)."]}